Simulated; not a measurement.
{"formula": "WSe2", "space_group": "P6_3/mmc", "property": "the optical frequencies, with the atoms that move in each", "method": {"name": "lattice dynamics at Γ, starting from the crystal as relaxed in B3LYP", "program": "our DFT code", "run_in": "B3LYP", "as_run": ["Our DFT code calculated the vibrations at Γ by perturbation theory in B3LYP, for the relaxed crystal. The force constants come from a coarser k-mesh than usual, and are corrected by the change that r²SCAN shows between the two."], "in_general": "The harmonic frequencies at the zone centre of the primitive cell are calculated in the ground state's own method and magnetic order, for a metal or an insulator. They leave out the longitudinal shift, anharmonicity and the rest of the zone, so they can't show that a crystal is stable. Against 15 or more crystals' measurements, r²SCAN's and HSE06's highest frequency was typically 2 or 3% off, more if soft. Our DFT code gives the force constants, or VASP the forces on displaced atoms, from which our own scripts take them. The scripts impose the crystal's symmetry and the acoustic sum rule, and find the modes."}, "notes": ["Our DFT code calculated the vibrations at Γ by perturbation theory in B3LYP, for the relaxed crystal. The force constants come from a coarser k-mesh than usual, and are corrected by the change that r²SCAN shows between the two."], "caution": "Some of these results are doubtful; see the notes after them.", "values": {"lowest_optical_vibration_at_Γ_in_cm⁻¹": 0, "highest_vibration_at_Γ_without_the_longitudinal_shift_in_cm⁻¹": 302}, "structure": {"cell": {"a": 3.361, "c": 22.481}, "sites": [["W", "2c", "1/3", "2/3", 0.25], ["Se", "4f", "1/3", "2/3", 0.6761]], "relaxed_in": "B3LYP", "starting_structure": "a measured one from the Crystallography Open Database"}, "notes_on_the_results": {"notes": ["Optical vibrations at Γ in cm⁻¹, each with the element that has the largest share of its kinetic energy: 0 (×2, 54% W), 1 (54% W), 171 (×2, 100% Se), 171 (×2, 100% Se), 243 (×2, 54% Se), 243 (×2, 54% Se), 247 (100% Se), 247 (100% Se), 302 (54% Se), 302 (54% Se). In a polar crystal these are the transverse frequencies.", "The lowest frequency is too near zero to tell whether the crystal would distort, since for such a vibration a real one under 20 cm⁻¹ can't be told from an imaginary one.", "Each element's frequency in cm⁻¹, if one of its atoms moved in every primitive cell, all in step, with the other atoms held, as a root mean square over sites and directions: W 179 and Se 197. That leaves out the forces between an atom and its own copies, the nearest 3.4 Å away, so an atom that moved alone could be far faster. The root mean square of all the frequencies at Γ, with the three acoustic ones as zero, is 191 cm⁻¹."], "on_the_method": {"caveats": ["The lowest frequency is too near zero to tell whether the crystal would distort, since for such a vibration a real one under 20 cm⁻¹ can't be told from an imaginary one.", "Its layers, chains or molecules are all but unbound in this functional, so its volume probably depends on where the relaxation stopped."]}}, "run_times": {"this_calculation": ["Our DFT code, B3LYP DFPT Γ-point phonons with their ground state (6 atoms, 98 k-points): 2.6 min on 32 vCPUs (AMD EPYC).", "Our DFT code, r²SCAN DFPT Γ-point phonons with their ground state, 2 runs (6 atoms): 28 s (98 k-points) and 31 s (128 k-points) on 16 vCPUs (Intel Xeon).", "Together these used 98 vCPU-minutes."]}}